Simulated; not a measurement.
{"formula": "Sc5Pt3", "space_group": "P4/ncc", "property": "relaxed structure and formation energy", "method": {"name": "r²SCAN", "program": "dft", "known_error": "On alloys and other crystals with few anions or none in our tests, it missed measured formation enthalpies by 0.05 eV per atom and volumes by 1.5% on average. Its competing phases and elements may have used any of our builds. Put on one zero, their energies agreed within 0.13 meV per atom in nine of ten, but about one magnetic run in fifty ended in another state."}, "notes": ["A learned potential took the relaxation's first steps, and DFT finished it. No distortion of lower symmetry was looked for, except any that an order of spins or orbitals brings, so the crystal may be unstable against one.", "The values with spin–orbit coupling rest on a further run, with no atom moved and the spins started along c. All the others leave it out.", "The hull is built from a list of measured and predicted phases of these elements, in the same method. Most of those were relaxed by a learned potential and then loosely by DFT, which in a few left the potential's cell as it was.", "In our tests the cohesive energies of 22 transition metals missed by 0.4 eV per atom on average, and a compound carries its elements' errors in proportion.", "The states at the Fermi level are averaged over about 0.1 eV.", "A label such as Sc1 counts that element's sites, in the structure's order.", "The formation energy is relative to hcp Sc (ferromagnetic in r²SCAN, unlike the real metal; the moments lower that metal by about 40 meV per Sc atom) and fcc Pt."], "caution": "Some of these results are doubtful; see the notes after them.", "values": {"formation_energy_eV_per_atom": -1.094, "energy_above_hull_meV_per_atom": 22, "cohesive_energy_eV_per_atom": 5.74, "band_gap_eV": 0.0, "states_at_fermi_level_per_eV_per_atom": 0.81, "unenhanced_sommerfeld_coefficient_mJ_per_K2_per_mol_of_atoms": 1.9, "density_g_per_cm3": 8.43, "volume_Å3_per_atom": 19.94, "magnetic_order": "ferromagnetic", "kind_of_order_is_decided_in_this_method": false, "net_moment_μB_per_formula_unit": 0.31, "formation_energy_with_spin_orbit_eV_per_atom": -1.088, "band_gap_with_spin_orbit_eV": 0.0, "dimensions_of_bonding": 3, "is_polar": false, "nearest_neighbours_Å": {"Sc–Pt": 2.73}, "neighbours": {"Sc1": "4 Pt at 2.73 Å and 6 Sc (2 at 2.91 and 4 at 3.26 Å)", "Sc2": "5 Pt at 2.74 to 2.97 Å and 8 Sc at 3.26 to 3.44 Å", "Pt1": "8 Sc (4 at 2.78 and 4 at 2.82 Å) and 2 Pt at 2.91 Å", "Pt2": "8 Sc at 2.73 to 2.97 Å"}, "lowest_mixture_of_other_formulas": [{"formula": "Sc3Pt2", "space_group": "P-3m1", "share_of_atoms": 0.625, "formation_energy_eV_per_atom": -1.157, "structure_is_from": "OQMD"}, {"formula": "Sc2Pt", "space_group": "Pnma", "share_of_atoms": 0.375, "formation_energy_eV_per_atom": -1.047, "structure_is_from": "the Materials Project"}], "energy_above_that_mixture_meV_per_atom": 22}, "structure": {"origin_choice": 2, "cell": {"a": 10.479, "c": 5.811}, "sites": [["Sc", "4b", 0.75, 0.25, 0], ["Sc", "16g", 0.0389, 0.1637, 0.137], ["Pt", "4c", 0.25, 0.25, 0.3932], ["Pt", "8f", 0.0943, 0.9057, 0.25]], "relaxed_in": "r²SCAN", "before_relaxation": {"source": "a calculated one from the Alexandria database", "space_group": "P4/ncc", "origin_choice": 2, "cell": {"a": 10.532, "c": 5.794}, "sites": [["Sc", "4b", 0.75, 0.25, 0], ["Sc", "16g", 0.0381, 0.1643, 0.1442], ["Pt", "4c", 0.25, 0.25, 0.3995], ["Pt", "8f", 0.0936, 0.9064, 0.25]]}}, "notes_on_the_results": {"notes": ["Its moments are too faint for the states to be ranked, so the kind of order isn't decided.", "Another structure of this formula, one built by analogy with a form of Lu₅Pt₃, in space group P6_3/mcm, lies 8 meV per atom above the crystal.", "DFT often gives a metal weak moments that the real one lacks, so this one's may not be real.", "Its states at the Fermi level have no value with spin–orbit coupling, since the ground state and the further runs with it and without it don't all have the same net moment, which may or may not be the coupling's doing.", "The moments vanish in a run with spin–orbit coupling, so the magnetic order that is given may exist only without it."]}, "run_times": {"relaxation_and_ground_state": ["The learned potential PET-MAD, first guess at the structure, which DFT may not use (32 atoms): 11 s on 4 vCPUs (AMD EPYC).", "r²SCAN single point, 2 runs (32 atoms): 61 s (54 k-points, light settings) and 87 s (16 k-points, spin-polarised) on 4 vCPUs (Intel Xeon).", "r²SCAN single point, 10 runs (spin-polarised): from 27 s to 2.9 min (both of those: 32 atoms, 54 k-points, light settings) on 16 vCPUs (Intel Xeon), summing to 15 min.", "r²SCAN relaxation (32 atoms, 72 k-points, spin-polarised, 5 steps): 93 s on 16 vCPUs (Intel Xeon).", "r²SCAN single point with band energies (32 atoms, 160 k-points, bands at 66 k-points, spin-polarised): 2.8 min on 16 vCPUs (Intel Xeon).", "r²SCAN single point with density of states (32 atoms, 45 k-points, 360-point k-mesh for the density of states, spin-polarised): 72 s on 16 vCPUs (Intel Xeon).", "r²SCAN+SOC single point with density of states (32 atoms, 45 k-points, 360-point k-mesh for the density of states): 8.0 min on 16 vCPUs (Intel Xeon).", "Together these used 7.8 vCPU-hours."]}}